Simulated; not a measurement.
{"formula": "Sr4BiI5", "space_group": "C2/m", "property": "self-trapping of a carrier as a small polaron", "of": {"carrier": "electron"}, "method": {"name": "r²SCAN+rVV10 supercell at one k-point, searched from several distortions in PBEsol, with the carrier's self-interaction avoided by taking its energy from an orbital of the distorted, neutral cell and its forces from a run with a twentieth of it", "program": "VASP 6.6.1, with our DFT code for the permittivities", "known_error": "In 34 cases in oxides and halides, of which only three were free holes, it agreed with measurement on whether a carrier traps itself."}, "notes": ["A starting distortion around a single atom was calculated for Sr, and for no other element.", "Only a few of the crystal's bonds and sites were distorted, so a trap elsewhere isn't ruled out.", "The values leave out spin–orbit coupling.", "The remaining notes are on the crystal's structure and ground state.", "Without spin–orbit coupling, the gap in r²SCAN+rVV10 of a compound of Pb, Bi or Po can be far wider than the real one, as it is in PbTe and Bi₂Te₃.", "With spin–orbit coupling a gap in r²SCAN+rVV10 is usually too narrow, so it needn't be nearer the real one than the gap without."], "structure": {"cell": {"a": 20.584, "b": 4.78, "c": 9.294, "beta": 106.03}, "sites": [["Sr", "4i", 0.1651, 0, 0.1063], ["Sr", "4i", 0.4955, 0, 0.7559], ["Bi", "2a", 0, 0, 0], ["I", "2c", 0, 0, 0.5], ["I", "4i", 0.3322, 0, 0.1509], ["I", "4i", 0.3278, 0, 0.6485]], "relaxed_in": "r²SCAN+rVV10", "starting_structure": "a calculated one from the Open Quantum Materials Database"}, "values": {"trapping_energy_eV": 0.0}, "ground_state": {"method": "r²SCAN+rVV10", "program": "our DFT code", "energy_above_hull_meV_per_atom": 7, "magnetic_order": "none"}, "repeats": [{"of": "the study of self-trapping", "report": ["Self-trapping wasn't repeated, since no localised state was found."]}], "notes_on_the_results": {"notes": ["The supercell has 50 atoms, and its images lie 12.5 Å apart. In that cell, at one mean-value k-point, away from Γ, VASP relaxed two starting distortions with PBEsol, in which none bound the electron, and then the likeliest of them with r²SCAN+rVV10. In r²SCAN+rVV10, at that k-point, the undistorted cell's lowest empty orbital is 75% on Sr, 15% on I and 10% on Bi, counting only what lies within spheres about the atoms, which would miss much of it if it is s-like.", "No self-trapped electron was found. From the likeliest starting structure it spread too far to count as localised in both functionals, even when the forces that it exerts on the atoms were artificially increased. So the trapping energy is given as 0. A large polaron, wider than the cell, isn't ruled out."]}, "run_times": {"this_property": ["Our DFT code, r²SCAN single point, 2 runs (10 atoms): 7 s (24 k-points) and 32 s (96 k-points) on 4 vCPUs.", "Our DFT code, r²SCAN single point with band energies (10 atoms, 24 k-points, bands at 74 k-points): 14 s on 16 vCPUs (Intel Xeon).", "Our DFT code, r²SCAN single point with band energies (10 atoms, 24 k-points, bands at 37 k-points): 30 s on 4 vCPUs (Intel Xeon).", "Our DFT code, r²SCAN DFPT Γ-point phonons, permittivity and Born charges with their ground state (10 atoms, 36 k-points, further k-points of its own for the field's response): 2.2 min on 16 vCPUs (Intel Xeon)."]}}